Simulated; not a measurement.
{"formula": "BaY2S4", "space_group": "Pnma", "property": "lattice thermal conductivity", "of": {"temperature_K": 300}, "method": {"name": "the phonons' Boltzmann equation with three-phonon, four-phonon and isotope scattering, and wave-like tunnelling between branches, on forces from r²SCAN+rVV10", "program": "The DFT code, phono3py 4.13 and FourPhonon 1.3, with our own scripts for the force constants", "known_error": "In our test of r²SCAN near 300 K on 44 crystals that are bonded in three dimensions, it lay typically 13% above single crystals' measured values and 50% above polycrystals', and one in ten was off by a factor of 2."}, "notes": ["The crystal is taken as perfectly ordered, and any mixing of its elements on one kind of site, as in a solid solution, would usually lower the conductivity, and greatly if their masses differ widely.", "The conductivity is a mean over directions, for the perfect lattice as it is at 0 K, whether or not that survives to this temperature.", "The force constants were fitted to the forces in 50 randomly displaced supercells, with Born charges found by perturbation theory with r²SCAN.", "The strongest bonds set the cubic forces' share, which says little of a loosely held atom.", "The carriers' medians are weighted by the heat that each mode carries, and that of the free path needn't be the product of the other two. These medians follow whichever modes still carry the heat, so more scattering can raise them.", "The carriers' speed along a direction is only its part that way, and the figures that name no direction are of the mean.", "Branches are counted from the lowest at each wavevector.", "The phonons' mesh has 195 wavevectors, and a listed mode's share of the heat is that of all its equivalent wavevectors together. The modes nearest Γ also stand for the longer waves that the mesh misses, so their shares, and those of the lowest frequencies, depend on the mesh.", "Tunnelling between branches is in the conductivity, and is left out of the shares of the heat and of the medians.", "The grains' walls are taken to scatter every phonon. The values by axis within one grain have the bulk crystal's tunnelling.", "An element's sites are numbered in the order in which the structure lists them.", "Wavevectors q are in the reciprocal axes of the conventional cell.", "The remaining notes are on the crystal's structure and ground state.", "The gap in r²SCAN+rVV10 is typically 20 to 30% too narrow, by our tests."], "structure": {"cell": {"a": 12.217, "b": 4.031, "c": 14.492}, "sites": [["Ba", "4c", 0.2424, 0.25, 0.1618], ["Y", "4c", 0.0678, 0.25, 0.3916], ["Y", "4c", 0.0788, 0.25, 0.8984], ["S", "4c", 0.0818, 0.25, 0.5774], ["S", "4c", 0.2925, 0.25, 0.8358], ["S", "4c", 0.3748, 0.25, 0.5234], ["S", "4c", 0.478, 0.25, 0.283]], "relaxed_in": "r²SCAN+rVV10", "starting_structure": "a calculated one from the Materials Project"}, "values": {"conductivity_W_per_m_K": 3.5, "conductivity_by_axis_W_per_m_K": {"a": 2.6, "b": 5.2, "c": 2.6}, "isotopically_pure_conductivity_W_per_m_K": 3.5, "conductivity_in_100_nm_grains_W_per_m_K": 2.3, "conductivity_by_axis_within_one_100_nm_grain_W_per_m_K": {"a": 1.6, "b": 3.7, "c": 1.6}, "frequency_below_which_heat_is_carried_in_100_nm_grains_cm-1": {"50%": 63, "90%": 136}, "percent_of_heat_by_the_lowest_three_branches_in_100_nm_grains": 39, "lattice_thermal_diffusivity_mm2_per_s": 2.3, "isochoric_heat_capacity_MJ_per_m3_K": 1.51, "heat_carriers": {"median_free_path_nm": 44, "median_speed_km_per_s": 2.5, "median_lifetime_ps": 15, "percent_of_heat_capacity_that_carries_half_the_heat": 0.84}, "heat_carriers_along_the_best_direction": {"median_speed_km_per_s": 2.0, "median_lifetime_ps": 8.8, "percent_of_heat_capacity_that_carries_half_the_heat": 1.3}, "heat_carriers_along_the_worst_direction": {"median_speed_km_per_s": 1.9, "median_lifetime_ps": 21, "percent_of_heat_capacity_that_carries_half_the_heat": 0.35}, "frequency_below_which_heat_is_carried_cm-1": {"50%": 48, "90%": 123}, "percent_of_heat_by_frequency_cm-1": {"0 to 40": 37, "40 to 60": 26, "60 to 80": 10, "80 to 100": 7, "100 to 120": 9, "120 to 140": 5, "140 to 160": 1, "over 160": 5}, "percent_of_heat_by_branch": {"1": 19, "2": 20, "3": 14, "4": 5, "5": 7, "6": 1, "7 to 84": 33}, "modes_that_carry_the_most_heat": [{"branch": 3, "at": "q = (0, 1/13, 0)", "equivalent_wavevectors": 2, "frequency_cm-1": 35, "speed_km_per_s": 5.3, "lifetime_ps": 56, "percent_of_heat": 5.2}, {"branch": 3, "at": "q = (1/5, 1/13, 0)", "equivalent_wavevectors": 4, "frequency_cm-1": 43, "speed_km_per_s": 5.0, "lifetime_ps": 24, "percent_of_heat": 3.1}, {"branch": 2, "at": "q = (1/5, 1/13, 1/3)", "equivalent_wavevectors": 8, "frequency_cm-1": 32, "speed_km_per_s": 2.8, "lifetime_ps": 37, "percent_of_heat": 3.1}, {"branch": 2, "at": "q = (0, 1/13, 1/3)", "equivalent_wavevectors": 4, "frequency_cm-1": 29, "speed_km_per_s": 2.7, "lifetime_ps": 62, "percent_of_heat": 2.9}, {"branch": 5, "at": "q = (0, 1/13, 1/3)", "equivalent_wavevectors": 4, "frequency_cm-1": 54, "speed_km_per_s": 4.9, "lifetime_ps": 16, "percent_of_heat": 2.4}, {"branch": 3, "at": "q = (1/5, 0, 0)", "equivalent_wavevectors": 2, "frequency_cm-1": 27, "speed_km_per_s": 4.8, "lifetime_ps": 38, "percent_of_heat": 2.3}, {"branch": 5, "at": "q = (1/5, 0, 1/3)", "equivalent_wavevectors": 4, "frequency_cm-1": 48, "speed_km_per_s": 4.0, "lifetime_ps": 22, "percent_of_heat": 2.2}, {"branch": 1, "at": "q = (1/5, 1/13, 0)", "equivalent_wavevectors": 4, "frequency_cm-1": 24, "speed_km_per_s": 2.8, "lifetime_ps": 44, "percent_of_heat": 1.9}], "heat_capacity_weighted_anharmonic_linewidth_percent_of_frequency": 1.5, "cubic_forces_at_classical_thermal_displacements_percent_of_harmonic": 17, "four_phonon_percent_of_heat_carrying_phonons_scattering": 4, "tunnelling_percent_of_conductivity": 6}, "ground_state": {"method": "r²SCAN+rVV10", "program": "dft", "energy_above_hull_meV_per_atom": 0, "magnetic_order": "none"}, "notes_on_the_results": {"notes": ["The conductivity would be 4% higher without four-phonon scattering, and 1% lower in the relaxation-time approximation.", "Our own correction for the longest sound waves, which phono3py's mesh samples poorly, gives 14% of the conductivity.", "Tunnelling isn't calculated again for the mean values without four-phonon scattering, with one isotope of each element and in grains, but is held at 0.21 W/(m K).", "By the fitted force constants, the lowest optical mode at Γ is 51 cm⁻¹, moving the atoms mostly along a, with 42% of its kinetic energy on Y (27% on Y1 and 14% on Y2), 35% on Ba and 23% on S; and the lowest mode of the waves that double the cell, at q = (0, 0, 1/2), is 29 cm⁻¹, moving the atoms mostly along a, with 40% of its kinetic energy on Y (22% on Y1 and 18% on Y2), 33% on Ba and 27% on S. Under 40 cm⁻¹ the fit can be off by tens of cm⁻¹, and can hide a weak instability.", "A separate calculation of its harmonic spectrum, by frozen waves, found no imaginary mode at its own wavevectors."]}, "run_times": {"this_property": ["Drawing of randomly displaced supercells: 2 s on 4 vCPUs (Intel Xeon).", "r²SCAN+rVV10 single point, 54 runs: from 15 s (112 atoms, 2 k-points) to 84 s (140 atoms, 2×2×2 k-mesh) on 16 vCPUs (AMD EPYC), summing to 29 min.", "r²SCAN DFPT permittivity and Born charges with their ground state (28 atoms, 24 k-points, further k-points of its own for the field's response): 65 s on 16 vCPUs (AMD EPYC).", "phono3py and FourPhonon, phonon Boltzmann transport with three-phonon scattering and randomly sampled four-phonon processes, after a fit of force constants to given forces (28 atoms, 195 three-phonon q-points): 7.4 min on 16 vCPUs (Intel Xeon).", "Together these used 9.9 vCPU-hours."]}}